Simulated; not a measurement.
{"series": "Mo(PF3)4* → Mo(PF3)3* + PF3*, on the clean faces of conductors", "what_changes": "the face", "about": "These values are gathered from the members' own records, and the series may have further members that aren't given here. A pair of members is compared in the methods that have both. The methods disagree on it if two put it in opposite orders, each by more than any stated margin, and it's otherwise too close to tell if one is within that margin. Signs are counted likewise. A percentage is null where the mean size is within the margin. Agreement between methods doesn't show that they're right.", "quantities": [{"quantity": "the reaction's energy, in eV", "methods_and_checks": ["Plane-wave PAW DFT. rev-vdW-DF2 made the structures and vibrations, from starts that learned potentials proposed, and r²SCAN+rVV10, optB88-vdW and RPBE are single points on those structures. optB88-vdW is close kin to rev-vdW-DF2, so their agreement shows little, and RPBE has no dispersion, so it binds large fragments too weakly. A star marks what is adsorbed. Each fragment is alone in its cell on a clean face, where a film that grows is crowded and rough. Energies are electronic, with no zero-point energy unless they say so. Against 9 binding energies of H, O and small molecules on Ru, Rh and Ir, derived from measurements, the mean absolute error was 0.33 eV (29% of the mean size) in rev-vdW-DF2, 0.49 (43%) in r²SCAN+rVV10, 0.33 (29%) in optB88-vdW and 0.29 (25%) in RPBE. In rev-vdW-DF2, all of them were too strong. RPBE's error is mostly that of NH₃ and two alkanes, which it binds too weakly or not at all. In rev-vdW-DF2, 7 differences between them of over 0.2 eV (0.61 on average) were 25% off, and 100% had the right sign. So rev-vdW-DF2 missed our pass mark (0.2 eV and 25%, with differences under 50% off and 85% right in sign). Trends between faces are barely tested. No measured case had a halogen, a precursor or a large ligand, or was on Mo or a compound. In all 26 whole reactions that were checked against tabulated enthalpies (of metal halides, carbonyls and RuO₄), all four methods put the way from the gaseous precursor to the film too far uphill, by a mean 1.6 to 1.9 eV a molecule (47% to 57% of the mean size). Their spread doesn't show this error, and how it's shared among the steps is unknown."], "members": [{"member": "Mo(110)", "rev-vdW-DF2": -0.7, "r²SCAN+rVV10": -0.75, "optB88-vdW": -0.64, "RPBE": -0.78}, {"member": "Mo₃Si(110)", "rev-vdW-DF2": -1.24, "r²SCAN+rVV10": -1.21, "optB88-vdW": -1.15, "RPBE": -1.11}, {"member": "Mo₅Si₃(110)", "rev-vdW-DF2": -1.01, "r²SCAN+rVV10": -1.08, "optB88-vdW": -0.86, "RPBE": -0.66}, {"member": "hexagonal MoSi₂(10-11)", "rev-vdW-DF2": -1.51, "r²SCAN+rVV10": -1.47, "optB88-vdW": -1.43, "RPBE": -1.32}, {"member": "tetragonal MoSi₂(110)", "note": "Mo(PF3)3* has a ligand that touches its Mo only by another atom than the usual P, which is 3.66 Å away.", "rev-vdW-DF2": -1.22, "r²SCAN+rVV10": -1.09, "optB88-vdW": -1.18, "RPBE": -1.37}, {"member": "tetragonal MoSi₂(112)", "note": "Mo(PF3)4* moves distant atoms of the slab by up to 0.44 Å, so its energy may include a change of the face itself.", "rev-vdW-DF2": -0.57, "r²SCAN+rVV10": -0.57, "optB88-vdW": -0.41, "RPBE": -0.42}, {"member": "β-Mo₂N(001)", "rev-vdW-DF2": -0.03, "r²SCAN+rVV10": 0.03, "optB88-vdW": -0.02, "RPBE": -0.22}], "agreement": {"margin": 0.05, "all methods but RPBE": {"on_each_member's_sign": {"agree": 6, "disagree": 0, "too_close_to_tell": 1}, "on_each_pair's_order": {"agree": 19, "disagree": 0, "too_close_to_tell": 2}}, "all methods": {"on_each_member's_sign": {"agree": 6, "disagree": 0, "too_close_to_tell": 1}, "on_each_pair's_order": {"agree": 17, "disagree": 2, "too_close_to_tell": 2}}, "r²SCAN+rVV10 against rev-vdW-DF2": {"on_each_member's_sign": {"agree": 6, "disagree": 0, "too_close_to_tell": 1}, "on_each_pair's_order": {"agree": 19, "disagree": 0, "too_close_to_tell": 2}, "mean_difference": 0.02, "mean_absolute_difference_as_percent_of_the_mean_size": 6.1, "mean_absolute_difference_in_changes_between_members_as_percent_of_their_mean_size": 13.7}, "optB88-vdW against rev-vdW-DF2": {"on_each_member's_sign": {"agree": 6, "disagree": 0, "too_close_to_tell": 1}, "on_each_pair's_order": {"agree": 20, "disagree": 0, "too_close_to_tell": 1}, "mean_difference": 0.0843, "mean_absolute_difference_as_percent_of_the_mean_size": 9.4, "mean_absolute_difference_in_changes_between_members_as_percent_of_their_mean_size": 11.1}, "RPBE against rev-vdW-DF2": {"on_each_member's_sign": {"agree": 6, "disagree": 0, "too_close_to_tell": 1}, "on_each_pair's_order": {"agree": 18, "disagree": 1, "too_close_to_tell": 2}, "mean_difference": 0.0571, "mean_absolute_difference_as_percent_of_the_mean_size": 19.7, "mean_absolute_difference_in_changes_between_members_as_percent_of_their_mean_size": 40.2}}}, {"quantity": "the barrier, as the rise from the reactants to the highest of them, the top and the products, in eV", "methods_and_checks": ["Plane-wave PAW DFT. rev-vdW-DF2 made the structures and vibrations, from starts that learned potentials proposed, and r²SCAN+rVV10, optB88-vdW and RPBE are single points on those structures. optB88-vdW is close kin to rev-vdW-DF2, so their agreement shows little, and RPBE has no dispersion, so it binds large fragments too weakly. A star marks what is adsorbed. Each fragment is alone in its cell on a clean face, where a film that grows is crowded and rough. Energies are electronic, with no zero-point energy unless they say so. Against 15 barriers of small molecules on Ru, Rh, Ir and NiAl, derived from measurements (three are those of functionals that match molecular beams, one of them RPBE), the mean absolute error was 0.41 eV (46% of the mean size) in rev-vdW-DF2, 0.50 (55%) in r²SCAN+rVV10, 0.35 (39%) in optB88-vdW and 0.16 (18%) in RPBE. On average rev-vdW-DF2 put the 7 from the gas 0.56 eV (77%) too low, the 5 splittings on the surface 0.29 eV (31%) too low and the 3 recombinations 0.28 eV (22%) too high. In rev-vdW-DF2, 29 differences between them of over 0.2 eV (0.87 on average) were 58% off, and 86% had the right sign. So rev-vdW-DF2 missed our pass mark (0.2 eV and 25%, with differences under 50% off and 85% right in sign). RPBE met it. Trends between faces are barely tested. No measured case had a halogen, a precursor or a large ligand, or was on Mo or a silicide. In all 26 whole reactions that were checked against tabulated enthalpies (of metal halides, carbonyls and RuO₄), all four methods put the way from the gaseous precursor to the film too far uphill, by a mean 1.6 to 1.9 eV a molecule (47% to 57% of the mean size). Their spread doesn't show this error, and how it's shared among the steps is unknown."], "members": [{"member": "Mo(110)", "rev-vdW-DF2": 0.36, "r²SCAN+rVV10": 0.36, "optB88-vdW": 0.33, "RPBE": 0.26}, {"member": "Mo₃Si(110)", "rev-vdW-DF2": 0.91, "r²SCAN+rVV10": 1.13, "optB88-vdW": 0.83, "RPBE": 0.76}, {"member": "Mo₅Si₃(110)", "note": "In DFT a rough band between a minimum of the reactants and one of the products showed no saddle above both, so the top is the highest minimum on it.", "rev-vdW-DF2": 0.76, "r²SCAN+rVV10": 0.65, "optB88-vdW": 0.85, "RPBE": 1.17}, {"member": "hexagonal MoSi₂(10-11)", "rev-vdW-DF2": 0.55, "r²SCAN+rVV10": 0.67, "optB88-vdW": 0.56, "RPBE": 0.83}, {"member": "tetragonal MoSi₂(110)", "note": "In DFT a rough band between a minimum of the reactants and one of the products showed no saddle above both, so the top is the highest minimum on it. Mo(PF3)3* has a ligand that touches its Mo only by another atom than the usual P, which is 3.66 Å away. ", "rev-vdW-DF2": 0.32, "r²SCAN+rVV10": 0.37, "optB88-vdW": 0.33, "RPBE": 0.43}, {"member": "tetragonal MoSi₂(112)", "note": "Mo(PF3)4* moves distant atoms of the slab by up to 0.44 Å, so its energy may include a change of the face itself.", "rev-vdW-DF2": 0.35, "r²SCAN+rVV10": 0.46, "optB88-vdW": 0.31, "RPBE": 0.23}, {"member": "β-Mo₂N(001)", "rev-vdW-DF2": 0.08, "r²SCAN+rVV10": 0.11, "optB88-vdW": 0.08, "RPBE": 0.28}], "agreement": {"margin": 0.05, "all methods but RPBE": {"on_each_member's_sign": {"agree": 7, "disagree": 0}, "on_each_pair's_order": {"agree": 16, "disagree": 0, "too_close_to_tell": 5}}, "all methods": {"on_each_member's_sign": {"agree": 7, "disagree": 0}, "on_each_pair's_order": {"agree": 13, "disagree": 3, "too_close_to_tell": 5}}, "r²SCAN+rVV10 against rev-vdW-DF2": {"on_each_member's_sign": {"agree": 7, "disagree": 0}, "on_each_pair's_order": {"agree": 17, "disagree": 0, "too_close_to_tell": 4}, "mean_difference": 0.06, "mean_absolute_difference_as_percent_of_the_mean_size": 19.2, "mean_absolute_difference_in_changes_between_members_as_percent_of_their_mean_size": 36.7}, "optB88-vdW against rev-vdW-DF2": {"on_each_member's_sign": {"agree": 7, "disagree": 0}, "on_each_pair's_order": {"agree": 17, "disagree": 0, "too_close_to_tell": 4}, "mean_difference": -0.00571, "mean_absolute_difference_as_percent_of_the_mean_size": 7.8, "mean_absolute_difference_in_changes_between_members_as_percent_of_their_mean_size": 18.2}, "RPBE against rev-vdW-DF2": {"on_each_member's_sign": {"agree": 7, "disagree": 0}, "on_each_pair's_order": {"agree": 14, "disagree": 2, "too_close_to_tell": 5}, "mean_difference": 0.09, "mean_absolute_difference_as_percent_of_the_mean_size": 41.1, "mean_absolute_difference_in_changes_between_members_as_percent_of_their_mean_size": 77.9}}}]}